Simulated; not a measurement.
{"formula": "Al2(B3O7)(OH)", "space_group": "Pnma", "property": "surface energy and band edges", "of": {"face": "(1 0 0)", "termination": "H (out of O3H), with O at 0.75 Å, 2 Al at 1.77 Å, 2 O at 2.20 Å, 3 O (out of O3H) at 2.69 Å and 2 O at 2.86 Å beneath it as cut"}, "method": {"name": "r²SCAN on a slab, with HSE06 for the band edges that are marked so", "program": "dft", "known_error": "In our tests on ten faces, ionisation energies were on average 0.4 eV off in HSE06 and 0.8 in r²SCAN, and up to 1.1 and 1.7 too low (MgO), and seven faces' affinities 0.3 and 0.4 eV off on average, and up to 0.9 and 1.2; the surface energy is untested."}, "notes": ["The band edges are the crystal's own, and leave out the face's states in the gap.", "The cut isn't flat, but goes round some atoms.", "The slab is bare and stoichiometric. A learned potential (PET-OMat) chose its cut and starting positions, from which r²SCAN relaxed it, with its middle held. A reconstruction may have been missed.", "The remaining notes are on the crystal's structure and ground state.", "The gap in r²SCAN is typically 20 to 30% too narrow, by our tests."], "caution": "Some of these results are doubtful; see the notes after them.", "values": {"surface_energy_J_per_m2": 0.53, "ionisation_energy_eV": 7.33, "electron_affinity_eV": 1.14, "ionisation_energy_hse06_eV": 8.18, "electron_affinity_hse06_eV": 0.92, "gap_at_face_eV": 5.76, "filled_surface_states_above_valence_top_eV": 0.43, "tensile_surface_stress_averaged_over_directions_N_per_m": -0.5, "outer_atoms_move_out_from_slab_middle_A": {"H": -0.34}}, "structure": {"cell": {"a": 7.526, "b": 10.529, "c": 8.831}, "sites": [["Al", "8d", 0.0603, 0.1147, 0.067], ["H", "4c", 0.3255, 0.25, 0.3126], ["B", "4c", 0.2674, 0.25, 0.8356], ["B", "8d", 0.2442, 0.0187, 0.7964], ["O", "4c", 0.178, 0.25, 0.9699], ["O", "4c", 0.4252, 0.25, 0.3815], ["O", "8d", 0.1179, 0.007, 0.9104], ["O", "8d", 0.1858, 0.6386, 0.2659], ["O", "8d", 0.2055, 0.0824, 0.2168]], "relaxed_in": "r²SCAN", "starting_structure": "a measured one from the Crystallography Open Database", "slab": {"atoms": 168, "thickness_A": 22.6, "surface_cell": {"a": 8.83, "b": 10.53, "gamma": 90.0}}}, "ground_state": {"method": "r²SCAN", "program": "dft", "energy_above_hull_meV_per_atom": 1, "magnetic_order": "none"}, "notes_on_the_results": {"notes": ["The gap is wider than any in our tests, so the band edges may be off by more than in those.", "The cut breaks 4.3 Al–O (1.87 Å) bonds per nm², besides 4.3 H···O (2.16 Å) hydrogen bonds, for the two new faces together."]}, "run_times": {"this_property": ["The learned potential PET-OMat, first guess at the structure, which DFT may not use (56 atoms): 13 s on 4 vCPUs (AMD EPYC).", "The learned potential PET-OMat, screening and relaxations of candidate slabs, 4 runs: from 4.7 min (at most 128 atoms, 1 face) to 22 min (at most 200 atoms, 6 faces) on 16 vCPUs (AMD EPYC), summing to 51 min.", "r²SCAN relaxation in a fixed cell (112 atoms, 4 k-points, cell with vacuum, 7 steps): 1.7 min on 16 vCPUs (AMD EPYC).", "r²SCAN single point, 2 runs: 30 s (56 atoms, 24 k-points) and 2.0 min (112 atoms, 6 k-points, cell with vacuum) on 4 vCPUs.", "r²SCAN relaxation in a fixed cell, 5 runs (cell with vacuum): from 39 s (112 atoms, 6 k-points, 9 steps) to 2.4 min (168 atoms, 6 k-points, 7 steps) on 16 vCPUs, summing to 7.0 min.", "r²SCAN single point, 9 runs: from 14 s (112 atoms, 2 k-points, cell with vacuum) to 46 s (168 atoms, 6 k-points, cell with vacuum) on 16 vCPUs, summing to 4.1 min.", "r²SCAN single point (56 atoms, 18 k-points): 39 s on 4 vCPUs (Intel Xeon).", "r²SCAN single point with band energies, 3 runs (168 atoms, 6 k-points, bands at 14 k-points, cell with vacuum): 55 s to 2.4 min each on 16 vCPUs, summing to 4.5 min.", "r²SCAN single point with band energies, 2 runs (56 atoms, bands at 1 k-point): 36 s (8 k-points) and 40 s (12 k-points) on 4 vCPUs (Intel Xeon).", "HSE06 single point with band energies (56 atoms, 8 k-points, bands at 1 k-point): 32 s on 16 vCPUs (Intel Xeon).", "HSE06 single point, 3 runs (112 atoms, cell with vacuum): from 57 s (2 k-points) to 3.3 min (4 k-points) on 16 vCPUs, summing to 6.3 min.", "Together these used 20 vCPU-hours.", "These runs were for 3 cuts of its faces together."]}}